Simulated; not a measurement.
{"film": "amorphous In₂O₃", "defect": "one or two trapped holes", "series": "Trapped holes in amorphous In₂O₃, from site to site", "method": "Plane-wave PAW DFT in our DFT code, at the one k-point (¼, ¼, ¼) and at the film's own fixed lattice. r²SCAN found the structures, with the middle of a smooth cutoff at 330 eV in the searches and then at 540 eV. HSE06, DD-PBE0 and HISS are single points at those structures, at 510 eV. DD-PBE0 has 1/ε∞ = 0.243 of exact exchange, by the film's calculated ε∞, and HISS is a double range-separated hybrid. An even number of electrons was relaxed without spin, and then tested for a lower magnetic state in r²SCAN, but not in the hybrids. \"HSE06, relaxed\" is no single point, but has each structure converged again in HSE06. At each charge DFT relaxed starting structures about the site. Where a first round of those gave a form of the wanted sort, with an even number of electrons, a learned potential proposed more. The lowest form of that sort was taken, which needn't be the lowest in the cell. Where hops were searched, it then settled, step by step, into any lower minimum that it reaches with its charge kept, either over less than 0.2 eV or, if that minimum is no hop away, by a way no higher than its lowest hop. The film wasn't annealed about it. No atom comes or goes, and charge 0 is the perfect film. At +2 two O are bonded, as a peroxide. The first starts lay within about 3.5 Å of the chosen O, and were followed wherever they relaxed to. At +1 one hole is trapped, within 4.2 Å of the chosen O, and may lie on other atoms. A single hole counts as trapped if two atoms have at least 0.45 of its spin in r²SCAN, by Hirshfeld's moments. r²SCAN tends to spread a hole, and to distort the film too little about it. It may find none where a hybrid would, and the hybrids' single points may bind one too weakly. That, or a missed form, would make the correlation energy U too low. So a hole was also relaxed in HSE06 directly, with the metals pushed back from one O near the defect, and the spin set there. It began from r²SCAN's lowest minimum, or from the form with no hole, and r²SCAN's starts may include its result. In \"HSE06, relaxed\", levels and comparisons between sites take the lower of the two forms, unless that hole went over 4.2 Å away. Where it's over 0.1 eV the lower, those comparisons leave out the other methods' values that involve this charge, as a film's means always do. They leave out those values in every method where HSE06's hole didn't stay at the defect, and r²SCAN's lies over 0.2 eV above one that spread or went elsewhere. A formation energy has the Fermi level at the same method's conduction edge and has Kumagai and Oba's correction for a charge's images. A level (q/q′) is the Fermi level at which those charges' lowest forms tie. Unless they say otherwise, levels are counted from the same method's conduction edge in the perfect cell, with its atoms at rest, so a positive one is in the band. The valence edge is that cell's highest filled level, and a level under it means that the holes would rather be in the band. Two charges' forms may lie at different places, and what is calculated from both then includes the energy of that move. The edges are from a 2×2×2 mesh through Γ. Electrons that spread over more than a quarter of the atoms are the band's, and give no value. Atoms' charges and spins, lengths and harmonic wavenumbers are r²SCAN's, the last with all but the defect's own atoms held. A free energy adds the ideal gases, those atoms' modes and an O₂'s spin states, less the chosen O's three modes for each O of the film that those atoms include or replace, and no other change in the film's vibrations or edges. To see whether the glass itself had relaxed, each of r²SCAN's forms was undone and relaxed, which can miss a gain. A form one hop away wasn't, and may include one. It's the end of a hop that was recorded, and others may end lower. In, Ga and Zn count as bonded to O, F or N within 2.65, 2.35 and 2.5 Å, and to Cl within 0.35 more. Two anions are bonded within 2.1 Å, or 2.3 with Cl. A metal's count of O leaves out an added O₂. Its bond to O is broken or made if it passes that length by 0.15 Å on both sides. Coordinates are in Å from the middle of the defect's anions, or from the O that has most of a lone hole, as are a form's distances to the chosen site and to other forms. The film's change leaves out any atom that is added or taken out, with its bonds.", "film's_making": "The film is modelled by 7 cubic, periodic and stoichiometric cells of 180 atoms, with no surface and no hydrogen of their own. A learned potential cooled each from a melt, at 30 K/ps from 1,900 to 700 K, at no pressure. Most compositions were cooled more slowly, but those like this one then tend to crystallise. 5 more of this film's cells were dropped for beginning to crystallise. r²SCAN relaxed the cells to zero pressure, though a cube keeps a shear stress of about 1 GPa, and aged them: it put a vacancy (neutral, and +2) or a proton at each O, or a hydride beside each metal atom, relaxed, undid that and relaxed again, and kept any form that was over 0.04 eV lower with no O–O or metal–metal bond. A wider search can still find lower ones. A sputtered or ALD film isn't made so, and its structure may differ.", "known_errors": "At 30 sites of ten such defects in three compositions, r²SCAN's search was repeated with up to twice the starts and other random shakes. Of their 55 forms, 51 kept their energy within 0.05 eV. The other four differed by 0.3 to 0.5 eV (20 to 35% of r²SCAN's mean gap), two each way, so a search can miss a lower form. In cells four times as large, relaxed again in r²SCAN at the lower cutoff and with no new search, 55 formation energies moved by 0.13 eV, and 39 levels by 0.12 (root mean squares; both about 9% of that gap). Those of charged added O, of two holes and of two trapped electrons moved by up to 0.5. One lone hole spread further there. At the same structures, 16 r²SCAN levels differed in VASP by 0.04 eV, and 47 formation energies by 0.08 (root mean squares; 3 and 6% of that gap). From each method's conduction edge, 27 two-electron levels of added O, and of N, F or Cl in an O's place, lay on average 0.60 eV higher in r²SCAN than in the RPA with G₀W₀'s edge, and 0.42 higher in HSE06 (20 and 14% of G₀W₀'s gap). DD-PBE0's and HISS's differed from the RPA's by 2 and 4% of it (root mean squares).", "lab_check": "No energy or level of this defect in an amorphous film was compared with a measurement, so those and their trends with composition are unchecked. We found no sound measured energy of a peroxide of In, Ga or Zn. In crystals, the enthalpies of making Li₂O₂, SrO₂ and BaO₂ from their metals' oxides and O₂ were compared with measured ones, at 298 K and with r²SCAN's harmonic modes. HSE06's were too high by 0.29 eV for each added O (a root mean square; 49% of their size), which misses our bar of 0.2 eV, DD-PBE0's by 49%, HISS's by 41% and r²SCAN's by 27%. HSE06's changes between metals were off by 17% of the measured changes, within our bar of 50%. In crystalline β-Ga₂O₃ a spin resonance is put down to a hole that traps itself on one O, though that is disputed. r²SCAN's search found none there, which is a miss. HSE06's direct relaxation was added after that, and so doesn't count, but traps one, with its level 0.14 eV (3% of the gap) over the valence edge. HSE06's gap of amorphous InGaZnO₄ is 21% under measured ones, and DD-PBE0's and HISS's are 8 to 9% over.", "cell": {"atoms": "In72 O108", "side_Å": 13.46, "film's_density_g/cm³": 6.77}, "site": "cell 1, site 126, an O that was chosen for having the largest share of its cell's highest filled level in r²SCAN", "that_O_in_the_perfect_film": {"its_metals_(and_how_many_O_each_has)": "In at 2.09 Å (5 O), In at 2.15 Å (5 O), In at 2.25 Å (6 O)", "Bader_charge_e": -1.29, "electron's_potential_energy_over_the_mean_at_O_eV": 0.64, "atoms_within_3.5_Å_of_it_xyz": "O 0.00 0.00 0.00; In -1.24 -0.94 -1.39; In 1.19 -1.28 1.25; In 1.57 1.61 0.18; O -0.35 2.29 1.35; O 1.72 0.64 2.15; In -1.27 2.50 -0.60; O -0.35 -1.25 2.59; O 0.14 -0.42 -2.87; O 1.54 -2.63 -0.30; O -2.05 1.09 -2.02; O 2.96 0.33 -0.78; In -0.31 0.82 2.99; O 0.69 2.92 -1.16; O -1.25 -2.92 -0.51"}, "cell's_gap_eV": {"r²SCAN": 1.18, "HSE06": 2.13, "DD-PBE0": 2.75, "HISS": 3.08, "HSE06, relaxed": 2.22}, "calculated_static_permittivity_in_the_correction": 15.9, "charges": [{"charge": "+2", "starting_structures": "47", "it_is": "a peroxide ion", "bonds": ["O–O at 1.476 Å"], "its_anions": [{"atom": "O", "its_metals_(and_how_many_O_each_has)": "In at 2.14 Å (5 O), In at 2.22 Å (6 O)", "Bader_charge_e": -0.73}, {"atom": "O", "its_metals_(and_how_many_O_each_has)": "In at 2.14 Å (5 O)", "Bader_charge_e": -0.65}], "from_the_chosen_site_Å": 2.03, "film's_change": {"furthest_move": "O by 1.40 Å", "move_over_0.5_Å": "7 O and 5 In", "bonds_broken": "8 In–O", "bonds_made": "6 In–O"}, "atoms_within_3.5_Å_xyz": "O 0.05 0.21 -0.71; O -0.05 -0.21 0.71; In -2.09 -0.80 0.87; In 0.80 -1.07 -2.25; O -2.35 1.34 0.05; In -1.32 1.59 -1.77; In 2.55 -1.11 0.62; O 1.56 -2.48 -0.71; O 2.74 0.86 1.21; In 1.36 1.93 2.28; O 0.43 3.21 0.88; O 0.08 0.84 -3.26; O 1.46 -2.10 2.25; O -1.44 -2.85 1.31; O 3.22 -0.28 -1.28", "its_own_atoms'_wavenumbers_cm⁻¹": [878, 494, 414, 283, 189, 183], "formation_energy_eV": {"r²SCAN": 1.73, "HSE06": 2.08, "DD-PBE0": 2.62, "HISS": 3.23, "HSE06, relaxed": 2.08}, "of_which_the_images'_correction_in_r²SCAN_eV": 0.34}, {"charge": "+1", "starting_structures": "12", "atoms_with_at_least_0.1_of_the_hole's_spin": [{"atom": "O", "its_metals_(and_how_many_O_each_has)": "In at 2.18 Å (6 O), In at 2.35 Å (6 O), In at 2.35 Å (6 O)", "Bader_charge_e": -0.85, "spin": 0.74}, {"atom": "O", "its_metals_(and_how_many_O_each_has)": "In at 2.09 Å (5 O), In at 2.17 Å (6 O), In at 2.20 Å (6 O)", "Bader_charge_e": -1.2, "spin": 0.16, "from_the_first_Å": 2.55}], "from_the_chosen_site_Å": 0.5, "film's_change": {"furthest_move": "In by 0.99 Å", "move_over_0.5_Å": "4 In", "bonds_broken": "4 In–O", "bonds_made": "5 In–O"}, "atoms_within_3.5_Å_xyz": "O 0.00 0.00 0.00; In -1.44 -1.27 -1.02; In -0.96 2.11 -0.34; In 1.87 1.31 0.57; O 0.02 1.88 1.71; O 0.13 -0.77 -2.43; O -1.93 0.84 -1.80; O 0.99 2.70 -0.76; O 2.10 0.23 2.47; O -0.04 -1.50 2.93; O 3.24 0.28 -0.59; O 1.99 -2.66 0.35; O -2.86 1.76 0.49; O -0.88 -3.30 -0.44; In 0.05 0.53 3.41", "formation_energy_eV": {"r²SCAN": 1.0, "HSE06": 1.37, "DD-PBE0": 1.64, "HISS": 1.92, "HSE06, relaxed": 1.38}, "of_which_the_images'_correction_in_r²SCAN_eV": 0.08, "the_hole_as_it_relaxed_in_HSE06_directly,_with_that_method's_lengths_and_spins": {"atoms_with_at_least_0.1_of_the_hole's_spin": [{"atom": "O", "its_metals_(and_how_many_O_each_has)": "In at 2.22 Å (6 O), In at 2.37 Å (6 O), In at 2.46 Å (6 O)", "spin": 0.86}], "from_the_chosen_site_Å": 0.39, "from_the_other_charges'_forms_Å": {"+2": 1.9}, "film's_change": {"furthest_move": "O by 0.88 Å", "move_over_0.5_Å": "1 O and 5 In", "bonds_broken": "6 In–O", "bonds_made": "6 In–O"}, "formation_energy_eV": {"HSE06, relaxed": 1.34}}}], "between_the_charges'_forms_in_r²SCAN_Å": {"+2 and +1": 1.9}, "levels_from_the_conduction_edge_eV": {"(+2/0)": {"r²SCAN": -0.86, "HSE06": -1.04, "DD-PBE0": -1.31, "HISS": -1.62, "HSE06, relaxed": -1.04}, "(+2/+1)": {"r²SCAN": -0.72, "HSE06": -0.71, "DD-PBE0": -0.98, "HISS": -1.31, "HSE06, relaxed": -0.73}, "(+1/0)": {"r²SCAN": -1.0, "HSE06": -1.37, "DD-PBE0": -1.64, "HISS": -1.92, "HSE06, relaxed": -1.34}}, "those_levels_over_the_valence_edge_eV": {"(+2/0)": {"r²SCAN": 0.32, "HSE06": 1.09, "DD-PBE0": 1.44, "HISS": 1.46, "HSE06, relaxed": 1.18}, "(+2/+1)": {"r²SCAN": 0.46, "HSE06": 1.43, "DD-PBE0": 1.77, "HISS": 1.76, "HSE06, relaxed": 1.48}, "(+1/0)": {"r²SCAN": 0.18, "HSE06": 0.76, "DD-PBE0": 1.12, "HISS": 1.15, "HSE06, relaxed": 0.88}}, "correlation_energy_U,_the_second_electron's_level_less_the_first's_eV": {"r²SCAN": -0.28, "HSE06": -0.66, "DD-PBE0": -0.66, "HISS": -0.61, "HSE06, relaxed": -0.61}, "notes": ["At charge +1, the film doesn't go back once the defect is undone, but in r²SCAN stays 0.18 eV over where it began."], "note_on_the_runs": "A run of rough relaxations has up to four, with the time of all and the steps of the longest.", "run_times": ["rough r²SCAN relaxations of a search, in our DFT code, 33 runs (180 atoms): 243 to 3,054 s each on 4 vCPUs (AMD EPYC, Intel Xeon).", "relaxations with a learned potential, and not DFT (180 atoms): 7 s on one shared H100.", "r²SCAN relaxation and single point, in our DFT code, 6 runs (180 atoms): 177 to 869 s each on 8 vCPUs (AMD EPYC, Intel Xeon).", "single points in HSE06, DD-PBE0, HISS, with the search for lower states, in our DFT code, 3 runs (180 atoms): 39 to 126 s each on one H100.", "HSE06 relaxation and single point, in our DFT code, 4 runs (180 atoms): 31 to 58 s each on one H100.", "r²SCAN force constants by finite differences, in our DFT code, 2 runs (180 atoms): 467 to 1,513 s each on 8 vCPUs (Intel Xeon).", "r²SCAN relaxation and single point, in our DFT code (180 atoms): 13 s on one H200.", "rough r²SCAN relaxations of a search, in our DFT code (180 atoms): 10 s on one H200.", "single points in HSE06, DD-PBE0, HISS, with the search for lower states, in our DFT code (180 atoms): 41 s on one H200.", "HSE06 relaxation and single point, in our DFT code (180 atoms): 22 s on one H200.", "single points in r²SCAN, HSE06, DD-PBE0, HISS, with the search for lower states, in our DFT code (180 atoms): 135 s on one H200.", "single points in HSE06, with the search for lower states, in our DFT code (180 atoms): 39 s on one H200."]}